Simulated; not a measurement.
{"formula": "Ba5As2O2", "space_group": "Fmmm", "property": "band gap", "method": {"name": "HSE06, without phonons or spin–orbit coupling, but for the values that name the coupling", "program": "dft", "known_error": "In our tests on 150 semiconductors to which it gave 1 to 4 eV, HSE06 missed the measured gap by 0.3 eV on average, and was up to about 1 eV too narrow in ionic ones."}, "notes": ["Coordinates of k are in the reciprocal axes of the conventional cell."], "values": {"band_gap_eV": 1.31, "gap_type": "indirect", "valence_top_at": "zone-boundary point k = (0, 0, 1)", "conduction_bottom_at": "Γ", "least_direct_gap_eV": 1.36, "least_direct_gap_at": "Γ", "band_gap_with_spin_orbit_eV": 1.31}, "structure": {"cell": {"a": 10.303, "b": 10.439, "c": 21.381}, "sites": [["Ba", "8f", 0.25, 0.25, 0.25], ["Ba", "8h", 0, 0.1749, 0], ["Ba", "8i", 0, 0, 0.2383], ["Ba", "16n", 0.2251, 0, 0.3911], ["As", "16m", 0, 0.2343, 0.3565], ["O", "8d", 0.25, 0, 0.25], ["O", "8g", 0.1747, 0, 0]], "relaxed_in": "r²SCAN+rVV10", "starting_structure": "a calculated one from the Alexandria database"}, "ground_state": {"method": "r²SCAN+rVV10", "program": "dft", "energy_above_hull_meV_per_atom": 31, "band_gap_eV": 0.9, "magnetic_order": "none"}, "notes_on_the_results": {"notes": ["At their nearest, the two edges' k-points lie 0.29 Å⁻¹ apart.", "Spin–orbit coupling doesn't change the gap in r²SCAN on this structure, and so is taken not to change HSE06's.", "The remaining notes are on the crystal's structure and ground state.", "Another structure of this formula, one from OQMD in space group Ima2, lies 10 meV per atom below the crystal."]}, "run_times": {"this_property": ["HSE06 single point with band energies (18 atoms, 32 k-points, bands at 4 k-points): 30 s on 32 vCPUs (AMD EPYC).", "r²SCAN single point, 2 runs (18 atoms): 14 s (3×3×3 k-mesh) and 26 s (75 k-points) on 4 vCPUs (AMD EPYC).", "r²SCAN single point with band energies, 2 runs (18 atoms, 45 k-points): 15 s (bands at 31 k-points) and 28 s (bands at 75 k-points) on 16 vCPUs (AMD EPYC).", "r²SCAN+SOC single point with band energies (18 atoms, 32 k-points, with a search for the band edges over many further k-points): 30 s on 16 vCPUs (AMD EPYC).", "Together these used 38 vCPU-minutes.", "Of these, the runs added for a study of the band edges with spin–orbit coupling (methods run: r²SCAN, r²SCAN+SOC) used 22 vCPU-minutes.", "A calculation may also rest on runs that weren't added for it."]}}